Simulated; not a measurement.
{"formula": "Rb4AuH3", "space_group": "Pmmm", "property": "electric field gradients and quadrupole couplings", "method": {"name": "r²SCAN+rVV10", "program": "dft", "known_error": "These runs use's own PAW data, which differ from the ground state's."}, "notes": ["The gradients are for atoms at rest. Vzz is the tensor's principal value of largest size. A coupling is the size of eQVzz/h, for the isotope's tabulated quadrupole moment Q (Stone, IAEA, INDC(NDS)-0833, 2021). A site's number counts its element's sites in the structure's order.", "Spin–orbit coupling is left out, which can move the gradients at and beside Au. In our tests it moved some heavy elements' by next to nothing, and Bi's in Bi₂Se₃ by over half.", "Our tests had no ²H.", "The remaining notes are on the crystal's structure and ground state.", "The gap in r²SCAN+rVV10 is typically 20 to 30% too narrow, by our tests.", "With spin–orbit coupling a gap in r²SCAN+rVV10 is usually too narrow, so it needn't be nearer the real one than the gap without."], "structure": {"cell": {"a": 4.311, "b": 6.395, "c": 8.932}, "sites": [["Rb", "1a", 0, 0, 0], ["Rb", "1c", 0, 0, 0.5], ["Rb", "2t", 0.5, 0.5, 0.284], ["Au", "1e", 0, 0.5, 0], ["H", "1g", 0, 0.5, 0.5], ["H", "2s", 0.5, 0, 0.263]], "relaxed_in": "r²SCAN+rVV10", "starting_structure": "a calculated one from the Alexandria database"}, "values": {"sites": {"Rb1": {"Vzz_1e21_V_per_m2": 1.08, "asymmetry": 0.04, "isotope": "87Rb", "quadrupole_coupling_size_MHz": 3.5, "highest_NQR_line_MHz": 1.75}, "Rb2": {"Vzz_1e21_V_per_m2": 3.35, "asymmetry": 0.21, "isotope": "87Rb", "quadrupole_coupling_size_MHz": 10.8, "highest_NQR_line_MHz": 5.44}, "Rb3": {"Vzz_1e21_V_per_m2": 1.29, "asymmetry": 0.61, "isotope": "87Rb", "quadrupole_coupling_size_MHz": 4.16, "highest_NQR_line_MHz": 2.21}, "Au": {"Vzz_1e21_V_per_m2": -3.07, "asymmetry": 0.5, "Vzz_axis": "along a", "isotope": "197Au", "quadrupole_coupling_size_MHz": 40.6, "highest_NQR_line_MHz": 21.1}, "H1": {"Vzz_1e21_V_per_m2": -0.057, "asymmetry": 0.7, "isotope": "2H", "quadrupole_coupling_size_MHz": 0.0039, "highest_NQR_line_MHz": 0.0036}, "H2": {"Vzz_1e21_V_per_m2": -0.018, "asymmetry": 0.26, "isotope": "2H", "quadrupole_coupling_size_MHz": 0.0012, "highest_NQR_line_MHz": 0.001}}}, "ground_state": {"method": "r²SCAN+rVV10", "program": "dft", "energy_above_hull_meV_per_atom": 63, "magnetic_order": "none"}, "notes_on_the_results": {"notes": ["By Löwdin's projections in the DFT code, Au's d orbitals hold 9.96 electrons, and dxy + dx²−y² − (dxz + dyz)/2 − dz² is 0.00, with z along the axis of Vzz. These counts move charge from anions to cations, so they compare only between sites with like neighbours, and to about 0.03 electron. A positive imbalance makes Vzz more positive, but uneven p orbitals, which aren't counted, often outweigh it.", "The gradient at Au is less sure than the known error says. Those of linear gold(I) were 11 to 38% too small, and those of square-planar gold(III) up to 1.9 mm/s off, most of all where the measured one is near zero."]}, "run_times": {"this_property": ["r²SCAN+rVV10 single point with electric field gradients (8 atoms, 144 k-points): 12 s on 4 vCPUs (Intel Xeon).", "r²SCAN+rVV10 single point (8 atoms, 144 k-points): 21 s on 4 vCPUs (Intel Xeon).", "Together these used 2.2 vCPU-minutes."]}}